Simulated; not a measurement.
{"formula": "Cs3Y(PO4)2", "space_group": "P2_1", "property": "point defect", "of": {"defect": "Cl on O's site", "site": ["O", "2a", 0.434, 0.3152, 0.9904]}, "method": {"name": "r²SCAN supercell at one k-point, searched from several starting structures in PBEsol, corrected for its size, and set against HSE06's band edges", "program": "VASP 6.6.1, with our DFT code for the band edges and the permittivity, and pydefect 0.10.1 for the correction"}, "notes": ["Charges from +1 to −1 were calculated, in a supercell of 56 atoms whose images lie 10.3 Å apart. There, at one mean-value k-point, away from Γ, VASP relaxed 13 defect structures with PBEsol, and then, with r²SCAN, the best at each charge that the defect held. A relaxation stops, often at its first step in the second functional, once it is predicted to gain under 4 meV more in the first or 8 meV in the second, and that gain is counted. One that runs out of steps may have up to 50 meV left. The size correction (after Kumagai and Oba) uses a static permittivity of 7.4 to 8.8 by axis. Of three sites it is on the one that is lowest at a charge of +1, by 0.34 and 0.76 eV in PBEsol. Its other charges were started only there, and on another site its levels may differ. Of the 16 sites that O has, only three were calculated.", "The remaining notes are on the crystal's structure and ground state.", "The gap in r²SCAN is typically 20 to 30% too narrow, by our tests."], "structure": {"cell": {"a": 10.253, "b": 10.378, "c": 10.591, "beta": 107.64}, "sites": [["Cs", "2a", 0.0099, 0, 0.2952], ["Cs", "2a", 0.0315, 0.35, 0.1659], ["Cs", "2a", 0.2728, 0.0624, 0.0662], ["Cs", "2a", 0.2811, 0.4776, 0.5184], ["Cs", "2a", 0.332, 0.5965, 0.9572], ["Cs", "2a", 0.4768, 0.8974, 0.7207], ["Y", "2a", 0.1587, 0.1453, 0.6628], ["Y", "2a", 0.3428, 0.79, 0.3361], ["P", "2a", 0.0978, 0.6704, 0.1491], ["P", "2a", 0.1334, 0.7984, 0.5762], ["P", "2a", 0.3627, 0.1351, 0.4261], ["P", "2a", 0.3991, 0.2735, 0.8464], ["O", "2a", 0.0119, 0.2486, 0.4992], ["O", "2a", 0.0228, 0.1529, 0.7928], ["O", "2a", 0.0565, 0.616, 0.0089], ["O", "2a", 0.1149, 0.9369, 0.6248], ["O", "2a", 0.1422, 0.8146, 0.1547], ["O", "2a", 0.201, 0.7119, 0.6939], ["O", "2a", 0.2185, 0.8039, 0.4783], ["O", "2a", 0.2282, 0.6024, 0.2411], ["O", "2a", 0.2672, 0.3391, 0.7559], ["O", "2a", 0.2795, 0.1238, 0.5238], ["O", "2a", 0.2908, 0.2207, 0.3088], ["O", "2a", 0.3634, 0.1266, 0.8314], ["O", "2a", 0.3854, 0.9982, 0.3764], ["O", "2a", 0.434, 0.3152, 0.9904], ["O", "2a", 0.4785, 0.8002, 0.2072], ["O", "2a", 0.4942, 0.6908, 0.4988]], "relaxed_in": "r²SCAN", "starting_structure": "a measured one from the Crystallography Open Database"}, "values": {"host_band_gap_eV": 6.26, "stable_charges": [1, -1], "transition_levels": [{"charges": "+1/-1", "above_valence_band_eV": 3.85, "below_conduction_band_eV": 2.4}], "formation_energy_with_fermi_level_at_valence_band_top_eV": {"+1": -1.35, "0": 2.75, "-1": 6.36}, "formation_energy_with_fermi_level_in_mid_gap_eV": 1.78, "growth_for_these_energies": {"favours_the_defect": "most", "chemical_potentials_from_elements_at_0_K_eV": {"Cl": -2.81, "O": -3.52}, "in_equilibrium_with": ["solid YPO₄ from the Materials Project", "solid CsCl from the Materials Project", "solid Cs₃P₁₁ (structure by analogy)", "solid CsYP₂O₇ from the Materials Project"]}, "capture_of_a_carrier": {"charge_before": -1, "captures": "hole", "zero_phonon_line_eV": 3.61, "relaxation_energy_eV": 1.66, "mean_phonon_energy_meV": 66, "huang_rhys_factor": null, "classical_barrier_to_nonradiative_capture_eV": 0.57, "emission_peak_if_radiative_eV": 1.95, "emission_width_at_300_K_eV": 0.84}}, "ground_state": {"method": "r²SCAN", "program": "our DFT code", "energy_above_hull_meV_per_atom": 0, "magnetic_order": "none"}, "notes_on_the_results": {"notes": ["Aligned by the mean electrostatic potential, HSE06's valence-band top lies 0.81 eV below r²SCAN's, and its conduction-band bottom 0.16 eV above r²SCAN's, whose gap is 5.28 eV with the supercell's settings. Unless it is said below, a deep level stays put while those edges move, so its depth changes by that edge's shift.", "The level (+1/−1) takes more than one electron at once (negative U), and there the charge 0 lies 0.25 eV higher.", "At a charge of +1, it has 1 P at 2.11 Å, where O had 1 P at 1.52 Å, and lies 0.3 Å off the site. At a charge of −1, it has 5 Cs at 3.04 to 3.47 Å, 1 P at 3.13 Å and 7 O at 3.19 to 3.67 Å, where O had 1 P at 1.52 Å, 2 O at 2.54 to 2.57 Å and 3 Cs at 3.04 to 3.33 Å, and lies 2.4 Å off the site.", "At a charge of −1 the defect can capture a hole from the valence-band top, which frees 3.61 eV. The atoms then move, by 6.4 amu^½ Å in mass-weighted distance, and give 1.66 eV to phonons, so the emission peaks at 1.95 eV. Of that relaxation, 0.48 eV is the correction for the cell's size, mostly for the ions' polarisation beyond it. The motion and its forces are only those within the cell. By the forces that set off that motion, the phonons' mean energy is 66 meV, and so the Huang–Rhys factor is 25. That makes the band 0.78 eV wide at half its height in the cold, and 0.84 eV at 300 K. The two states' parabolas cross 0.57 eV up, which is the classical barrier to capture without light. Any error in HSE06's gap passes into these energies. This capture is at the level (0/−1), 3.61 eV above the valence-band top and 2.65 eV below the conduction-band bottom. That isn't among the levels above, since the state at a charge of 0 misses being stable by 0.25 eV where it comes nearest. In that state, with one unpaired electron and 57% of the atoms' spin on one P and one O, it has 1 P at 2.92 Å, 5 Cs at 3.13 to 3.68 Å and 5 O at 3.16 to 3.54 Å, where O had 1 P at 1.52 Å, 2 O at 2.54 to 2.57 Å and 3 Cs at 3.04 to 3.33 Å, and lies 1.9 Å off the site. Stiff modes rule the phonons' mean energy, and far softer ones the atoms' motion, so that Huang–Rhys factor can't be trusted. The hole is taken from its band's edge, though by this method it first traps itself in this crystal, by 1.05 eV, which would lower the zero-phonon line by as much. In our tests in GaN, this method's emission peaks were 0.15 to 0.9 eV too low.", "Cl₂ and O₂ are taken as no richer than at 1000 K and 1 bar, and all else is at 0 K. With the Fermi level less than 1.35 eV above the valence-band top its energy is below zero, so it would form until it had pushed the Fermi level back.", "At a charge of −1 it has moved so far that it is really an interstitial beside a vacancy. Only the nearest neighbours are listed, so longer bonds may be left out. HSE06 often makes so wide a gap too narrow, by a few tenths of an eV or, in the widest, by over 2 eV, so levels may lie further from one edge or both than is given, and one just inside the true gap may be missed. The edges' error also passes into the formation energies of charged states, and of those with a shallow or localised carrier."], "on_the_method": {"known_error": "Twenty donors' levels were 0.15 eV from measured ones on average, but the seven deeper than 0.1 eV were 0.4 off and the worst 1.4; formation energies were 0.5 eV off for Schottky and Frenkel pairs, nearly all in halides, and a like calculation of neutral oxygen vacancies was 0.8 eV off."}}, "run_times": {"this_property": ["Our DFT code, r²SCAN single point (56 atoms, 12 k-points): 16 s on 16 vCPUs (AMD EPYC).", "Our DFT code, HSE06 single point with band energies (56 atoms, 6 k-points, bands at 1 k-point): 6.7 min on 32 vCPUs (Intel Xeon).", "Our DFT code, r²SCAN single point with band energies (56 atoms, 3×3×3 k-mesh, bands at 4 k-points): 20 s on 16 vCPUs (AMD EPYC).", "Our DFT code, r²SCAN DFPT Γ-point phonons, permittivity and Born charges with their ground state (56 atoms, 12 k-points, further k-points of its own for the field's response): 5.5 min on 16 vCPUs (AMD EPYC).", "pydefect, finite-size charge corrections, 13 runs: 2 to 4 s each on 4 vCPUs (AMD EPYC), summing to 34 s.", "Its runs, timed or not, include those on the perfect crystal, and any on an element, but not those behind its hull of competing phases."]}}